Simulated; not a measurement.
{"formula": "Ag2Zr(PO4)2", "space_group": "P-3", "property": "phonon spectrum", "method": {"name": "harmonic phonons by finite displacements in r²SCAN", "program": "Our DFT code for the forces and phonopy 4.13 for the interpolation, with our own scripts for the force constants and sums", "known_error": "In our tests of r²SCAN, 11 of 136 crystals with a measured structure had an imaginary mode, and in 7 crystals whose lowest mode was at 20i to 73i cm⁻¹, VASP's lay within 9 cm⁻¹ of it."}, "notes": ["The force constants are from frozen waves at 4 distinct wavevectors, on a superlattice that is at least 10 Å across.", "The LO–TO splitting is from Born charges and ε∞ found by perturbation theory in our DFT code with r²SCAN.", "The optical frequencies at Γ are without the shift of the longitudinal modes.", "The zone's boundary is listed only where a wave doubles the cell.", "The dispersion's lines are in the reciprocal axes of the conventional cell, and run from Γ up to the wave that doubles the primitive cell. A point with * is interpolated, which is least sure for the lowest branches, and can make a real mode imaginary. At ζ = 0 the longitudinal modes have their shift for that direction.", "A negative frequency is an imaginary one.", "The remaining notes are on the crystal's structure and ground state.", "r²SCAN puts Cu's and Ag's filled d levels too high, so such a compound's gap is typically 0.8 to 1.5 eV too narrow, and can close."], "caution": "Some of these results are doubtful; see the notes after them.", "values": {"has_imaginary_modes": true, "most_imaginary_frequency_cm-1": -42, "most_imaginary_at": "L", "highest_frequency_cm-1": 1219, "optical_frequencies_at_gamma_cm-1": [47, 47, 52, 52, 87, 87, 100, 100, 107, 157, 201, 201, 211, 222, 230, 230, 369, 380, 387, 387, 414, 414, 531, 549, 572, 572, 575, 575, 944, 944, 965, 965, 977, 1014, 1143, 1208], "highest_longitudinal_frequency_at_gamma_cm-1": 1219, "frequencies_at_zone_boundary_cm-1": {"L": [-42, 38, 50, 52, 58, 70, 85, 92, 100, 112, 131, 156, 172, 176, 192, 217, 235, 243, 246, 312, 339, 396, 404, 413, 418, 525, 534, 579, 582, 597, 602, 953, 965, 969, 976, 986, 1099, 1154, 1172], "M": [14, 39, 46, 52, 61, 86, 92, 96, 97, 107, 139, 152, 164, 171, 194, 209, 238, 245, 246, 307, 348, 394, 403, 415, 418, 525, 533, 579, 581, 596, 605, 953, 964, 969, 983, 984, 1103, 1154, 1165], "A": [17, 17, 37, 37, 75, 75, 84, 84, 90, 100, 100, 109, 128, 193, 193, 218, 229, 233, 233, 374, 386, 386, 414, 414, 421, 550, 555, 572, 572, 574, 574, 944, 944, 965, 965, 1003, 1014, 1208, 1219]}, "dispersion_cm-1": {"(ζ, 0, 0)": {"ζ = 0": [0, 0, 0, 47, 47, 52, 70, 87, 87, 100, 100, 107, 157, 201, 201, 211, 222, 230, 314, 369, 380, 387, 404, 414, 414, 531, 549, 572, 572, 575, 597, 944, 965, 965, 977, 1014, 1072, 1143, 1208], "ζ = 1/4*": [21, 37, 46, 55, 58, 65, 84, 93, 99, 104, 115, 138, 150, 192, 202, 208, 222, 239, 276, 338, 360, 397, 404, 411, 417, 523, 539, 575, 579, 593, 602, 948, 954, 971, 985, 997, 1091, 1145, 1190], "ζ = 1/2": [14, 39, 46, 52, 61, 86, 92, 96, 97, 107, 139, 152, 164, 171, 194, 209, 238, 245, 246, 307, 348, 394, 403, 415, 418, 525, 533, 579, 581, 596, 605, 953, 964, 969, 983, 984, 1103, 1154, 1165]}, "(ζ, ζ, 0)": {"ζ = 0": [0, 0, 0, 47, 47, 52, 70, 87, 87, 100, 100, 107, 157, 201, 201, 211, 222, 230, 314, 369, 380, 387, 404, 414, 414, 531, 549, 572, 572, 575, 597, 944, 965, 965, 977, 1014, 1072, 1143, 1208], "ζ = 1/3*": [-31, 48, 50, 50, 56, 81, 81, 96, 96, 143, 150, 150, 164, 179, 179, 221, 233, 233, 242, 322, 322, 401, 406, 406, 421, 527, 527, 574, 588, 600, 600, 959, 963, 963, 989, 989, 1100, 1156, 1156], "ζ = 1/2": [14, 39, 46, 52, 61, 86, 92, 96, 97, 107, 139, 152, 164, 171, 194, 209, 238, 245, 246, 307, 348, 394, 403, 415, 418, 525, 533, 579, 581, 596, 605, 953, 964, 969, 983, 984, 1103, 1154, 1165]}, "(0, 0, ζ)": {"ζ = 0": [0, 0, 0, 47, 47, 52, 52, 87, 87, 100, 100, 107, 175, 201, 201, 216, 222, 230, 230, 369, 387, 387, 414, 414, 425, 549, 556, 572, 572, 575, 575, 944, 944, 965, 965, 1004, 1014, 1208, 1219], "ζ = 1/4*": [12, 12, 41, 41, 54, 64, 64, 87, 87, 100, 100, 108, 156, 197, 197, 217, 226, 232, 232, 371, 387, 387, 414, 414, 423, 549, 555, 572, 572, 575, 575, 944, 944, 965, 965, 1004, 1014, 1208, 1219], "ζ = 1/2": [17, 17, 37, 37, 75, 75, 84, 84, 90, 100, 100, 109, 128, 193, 193, 218, 229, 233, 233, 374, 386, 386, 414, 414, 421, 550, 555, 572, 572, 574, 574, 944, 944, 965, 965, 1003, 1014, 1208, 1219]}}, "density_of_states": {"bin_width_cm-1": 100, "percent_of_modes": [22, 15, 11, 7, 8, 13, 2, 0, 0, 12, 3, 5, 0], "percent_imaginary": 1.2}, "mean_frequency_cm-1": null, "zero_point_energy_meV_per_atom": null, "vibrational_entropy_J_per_K_mol_atoms": null, "isochoric_heat_capacity_J_per_K_mol_atoms": null}, "structure": {"cell": {"a": 5.044, "c": 8.418}, "sites": [["Ag", "2d", "1/3", "2/3", 0.3471], ["Zr", "1a", 0, 0, 0], ["P", "2d", "1/3", "2/3", 0.7886], ["O", "2d", "1/3", "2/3", 0.6105], ["O", "6g", 0.0654, 0.3631, 0.8544]], "relaxed_in": "r²SCAN", "starting_structure": "a calculated one, made by putting other elements into a structure from the Materials Project or the Crystallography Open Database and relaxing it with the learned potential PET-OMat"}, "ground_state": {"method": "r²SCAN", "program": "our DFT code", "energy_above_hull_meV_per_atom": 51, "magnetic_order": "none"}, "notes_on_the_results": {"notes": ["There are imaginary modes at 1 of the 4 wavevectors that were calculated. The lowest calculated mode is 42i cm⁻¹ at L. It has 65% of its kinetic energy on O and 16% on Zr. O moves furthest. So the crystal would distort at 0 K, unless zero-point motion prevents it. Heat can make such a structure stable, which harmonic phonons can't show.", "The sums over the modes don't count as values, since they need every mode to be real. With every imaginary mode, which is 1.2% of all, taken as a real one of the same size, the sums over the zone give a mean frequency of 421 cm⁻¹, a zero-point energy of 78.3 meV per atom, and at 298 K an entropy of 24.0 and a heat capacity of 17.6 J/(K·mol of atoms). The lowest gap in the spectrum runs from 425 to 520 cm⁻¹."]}, "run_times": {"this_property": ["Our DFT code, r²SCAN single point, 15 runs (13 atoms, 96 k-points): 9 to 20 s each on 4 vCPUs (AMD EPYC), summing to 4.4 min.", "Our DFT code, r²SCAN single point, 50 runs (26 atoms, 48 k-points): 10 to 19 s each on 16 vCPUs (AMD EPYC), summing to 11 min.", "Our DFT code, r²SCAN DFPT permittivity and Born charges with their ground state (13 atoms, 75 k-points, further k-points of its own for the field's response): 8 s on 16 vCPUs (AMD EPYC).", "phonopy, phonon spectrum and thermal properties from given force constants (13 atoms): 17 s on 4 vCPUs (Intel Xeon).", "phonopy, phonon density of states from given force constants (13 atoms): 7 s on 4 vCPUs (Intel Xeon).", "phonopy, phonon dispersion from given force constants (13 atoms): 1 s on 4 vCPUs (Intel Xeon).", "Together these used 3.2 vCPU-hours."]}}